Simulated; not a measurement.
{"property": "capture of carriers at a defect's level", "host": "diamond", "formula": "C", "space_group": "Fd-3m", "defect": "N on a site of C next to Si on a site of C", "symbol": "N_C–Si_C", "level": "(+1/0)", "series": ["Capture at the levels of N_C–Si_C in diamond", "Capture at the (+1/0) level of N_C in diamond, alone and with a neighbouring defect", "Capture at the (+1/0) level of Si_C in diamond, alone and with a neighbouring defect"], "method": "Every value is calculated by DFT, and not measured, in our plane-wave PAW DFT code. Each is under its method's name: the screened hybrid HSE06; DD-r²SCAN, which is r²SCAN with a share of 1/ε∞ = 0.173 of unscreened exact exchange; the middle-range hybrid HISS; or plain r²SCAN, whose gap is too narrow. The cell has 216 sites, on r²SCAN's lattice, with a shifted 2×2×2 k-mesh and smooth cutoffs centred on 480 eV (HSE06 and HISS) and 510 eV (DD-r²SCAN and r²SCAN). Each charge's start came from a search of many sites, shapes and spins in r²SCAN and HSE06, on an earlier build. HSE06 relaxed those starts. To find two states that a downhill path joins, one charge's structure is then given the other charge and relaxed. Each method relaxed both states at those spins, and followed each along the line through the minima, with closed shells kept unpolarised. Lower electronic states were searched for at both minima's structures, and not at the other points. The points take a looser SCF tolerance than the default, which moved a test's energy by under 0.2 meV. Where the carrier leaves its orbital on the defect, the difference of the two curves is extended as a straight line. Levels have Kumagai and Oba's correction (Phys. Rev. B 89, 195205), and count from that method's own band edges. Cross-sections follow Alkauskas, Yan and Van de Walle (Phys. Rev. B 90, 075202), on each method's anharmonic curves. All take HSE06's electron–phonon coupling with the bands within 26 meV of the edge, uncorrected for the cell's charge, and a point charge's Sommerfeld factor at HSE06's harmonic mean mass. That analysis is by our own code. There is no spin–orbit coupling, dispersion term, vibrational entropy or narrowing of the gap by vibrations.", "lab_check": {"result": "This kind missed most of the marks that were set before it was compared with measurements. Only its levels passed. The figures are HSE06's, mostly for Si, Ge and GaN, and no gate oxide or silicon nitride was checked.", "levels": "Passed in HSE06 and DD-r²SCAN, and missed in the other two. 55 of 57 were found, and missed by 0.13 eV on average (10% of the gap), and by up to 0.67. DD-r²SCAN's missed by 0.13, HISS's by 0.18 and r²SCAN's by 0.28. Differences within a host missed by 0.14 eV, which is 90% of their mean size, though those over 0.2 eV had the right sign in 93% of pairs. The only three in oxides (Ga₂O₃ and ZnO) were all about 0.4 eV too shallow (34 to 71% of their depth). HSE06's gaps of GaN and AlN are 8% too narrow, and the other hybrids' 5 to 16% too wide. Oxides' gaps may be further off.", "relaxation_energies": "Missed. 20 were too large by 0.17 eV on average (53% of the measured mean), as an offset and not a factor, and the other hybrids' were larger still. In GaN about 0.07 eV of that comes from how the measured ones are defined. Changes within a host were good to 28%, and those over 0.1 eV had the right sign in 96% of pairs. Ten phonon energies were 37% too low, largely as they leave out the ions beyond the cell.", "light": "Missed. All 16 energies were too low, by 0.45 eV on average (17%; DD-r²SCAN's missed by 12% and HISS's by 11%) and by up to 1.3 in ZnO, though changes over 0.2 eV within a host all had the right sign. Ten widths in GaN were within 11% on average, but their order was unreliable.", "cross_sections": "Missed badly. 30 of 44 got a value. The 16 that release under three times their relaxation energy were off by a median factor of 10, and by up to 10⁵. The other 14 were off by a median factor of about 6,000, and by up to 10¹⁰ or more, nearly all too low, as were all 7 at attractive centres.", "barriers": "Missed. The cross-sections' own had a value for only 11, which missed by 0.02 eV on average, or as much as their size. Of the 16 classical barriers on the curves, 8 were under 0.1 eV, and the rest were 0.12 to 2.3 eV. So a high barrier or a small cross-section here doesn't show that the real capture is slow."}, "known_error": "A random sample, of 69 levels of 25 defects, was repeated in HSE06 in a cell about twice as large, at one k-point. In gaps over 2 eV the levels moved by 0.3% of the gap on average, the relaxation energies by 1.5% of their mean and the barriers by 5% of theirs. In narrower gaps those were 1.3%, 7% and 27%, the last mostly in a few cases. Cross-sections typically moved under twofold, but at worst by over 10⁵ (in Ge). By the later, fuller set of those repeats, about one in nine distances between the minima, and one in seven Huang–Rhys factors, moved by 10% or more. Searching 26 crossings in all coordinates changed their barriers by about 20% of their mean, and lowered 5 by over 0.1 eV. In a small cell, VASP's HSE06 repeated 172 sums of the two relaxation energies to 0.3% of their mean in the wider gaps, and to 0.5% in the narrower. In one more it ended in another electronic state, and was 55% higher. A barrier that rests on an extended curve is rough. Searching 61 defects again, with three times the random moves, found a lower state at 7 of their 183 stable charges (4%).", "definitions": "Q is the mass-weighted distance along the straight line from the higher charge's minimum (x = 0) to the lower's (x = 1). A charge's relaxation energy is its energy at the other's structure above its own minimum. Its phonon energy is from the cell's curvature along Q about that minimum, and its Huang–Rhys factor counts the phonons in its relaxation. A barrier on the curves is the least classical energy at which the two states meet, with the carrier at its band's edge. Tunnelling or a crossing off the line can make a real activation energy far lower, and a repulsive centre's field adds to it. Marcus's is (released − λ)²/4λ, for the mean relaxation energy λ, where the two are within twofold. A capture is inverted if it releases more than the final charge's relaxation energy. Light's energies are vertical ones, between the level and that band's edge. They're given where they lie in the gap and both charges keep the carrier on the defect, and don't show that it glows. A width is at half height, for a Gaussian. It takes one vibration along the line for all those in the cell, and so is narrower than they would give wherever soft and stiff ones both take part. A cross-section is for direct capture by many phonons alone, into one final structure, and is the coefficient over √(3kT/m), with the density-of-states mass. It leaves out capture through excited or hydrogen-like states, other vibrations, Auger capture and light, so a real one can be far larger. The carrier is taken to be in its band, though many oxides trap holes by themselves. A host's atom between the sites, with an empty site beside it, has sometimes just swung aside by about 1 Å, with its bonds whole. A small v is a vacancy.", "notes_with_values_in_HSE06_unless_they_name_another_method": ["Some of these results are doubtful; see the notes after them."], "band_gap_eV": {"HSE06": 5.3, "DD-r²SCAN": 5.59, "HISS": 6.02, "r²SCAN": 4.36}, "level_above_valence_band_eV": {"HSE06": 3.42, "DD-r²SCAN": 3.38, "HISS": 3.73, "r²SCAN": 2.75}, "distance_between_the_minima_u½Å": {"HSE06": 1.54, "DD-r²SCAN": 1.54, "HISS": 1.59, "r²SCAN": 1.5}, "longest_move_of_an_atom_Å": {"HSE06": 0.27, "DD-r²SCAN": 0.27, "HISS": 0.28, "r²SCAN": 0.27}, "states": [{"charge": 1, "net_spin_μB": 0, "structure_in_HSE06": "One Si lies on a 4-fold site of C, with 1 N at 1.72 Å and 3 C at 1.72 Å. One N lies on a 4-fold site of C, with 3 C at 1.53 Å and 1 Si at 1.72 Å. Those two atoms are 1.72 Å apart.", "relaxation_energy_eV": {"HSE06": 1.51, "DD-r²SCAN": 1.5, "HISS": 1.68, "r²SCAN": 1.36}, "phonon_energy_meV": {"HSE06": 103, "DD-r²SCAN": 102, "HISS": 107, "r²SCAN": 99}, "Huang_Rhys_factor": {"HSE06": 15.0, "DD-r²SCAN": 15.0, "HISS": 16.0, "r²SCAN": 14.0}}, {"charge": 0, "net_spin_μB": 1, "structure_in_HSE06": "One Si lies on a 4-fold site of C, with 1 N at 1.65 Å and 3 C at 1.73 to 1.74 Å. One N lies 0.31 Å from a 4-fold site of C, with 2 C at 1.43 Å and 1 Si at 1.65 Å. Those two atoms are 1.65 Å apart.", "relaxation_energy_eV": {"HSE06": 1.31, "DD-r²SCAN": 1.48, "HISS": 1.73, "r²SCAN": 1.18}, "phonon_energy_meV": {"HSE06": 84, "DD-r²SCAN": 85, "HISS": 86, "r²SCAN": 84}, "Huang_Rhys_factor": {"HSE06": 16.0, "DD-r²SCAN": 17.0, "HISS": 20.0, "r²SCAN": 14.0}}], "electron_capture": {"reaction": "N_C–Si_C(+1) + e⁻ → N_C–Si_C(0)", "centre": "attractive", "energy_released_eV": {"HSE06": 1.88, "DD-r²SCAN": 2.2, "HISS": 2.29, "r²SCAN": 1.6}, "barrier_rests_on_an_extended_curve_in": "r²SCAN", "barrier_on_the_curves_eV": {"HSE06": "not found, as the level stops moving", "DD-r²SCAN": "not found, as the level stops moving", "HISS": "not found, as the level stops moving", "r²SCAN": 0.0}, "Marcus's_barrier_eV": {"HSE06": 0.04, "DD-r²SCAN": 0.09, "HISS": 0.05, "r²SCAN": 0.02}, "emitted_light_eV": {"HSE06": 0.57, "DD-r²SCAN": 0.73, "HISS": 0.56, "r²SCAN": 0.42}, "absorbed_light_that_frees_the_carrier_eV": {"HSE06": 3.39, "DD-r²SCAN": 3.7, "HISS": 3.96, "r²SCAN": 2.96}, "doubts_on_the_cross_section": "An attractive centre often captures much faster through its hydrogen-like states. A value over 8.8e-14 cm² passes what s-wave scattering allows at 300 K, so it only shows that the capture is very fast.", "direct_multiphonon_cross_section_at_300_K_cm²": {"r²SCAN": 1.8e-13}, "in_HSE06": {"coupling_eV_per_u½Å": 0.076, "coupling_taken_at": "N_C–Si_C(0)", "Sommerfeld_factor_at_300_K": 17.0}}, "hole_capture": {"reaction": "N_C–Si_C(0) + h⁺ → N_C–Si_C(+1)", "centre": "neutral", "energy_released_eV": {"HSE06": 3.42, "DD-r²SCAN": 3.38, "HISS": 3.73, "r²SCAN": 2.75}, "barrier_on_the_curves_eV": {"HSE06": "not found, as the level stops moving", "DD-r²SCAN": "not found, as the level stops moving", "HISS": "not found, as the level stops moving", "r²SCAN": "not found, as the level stops moving"}, "Marcus's_barrier_eV": {"HSE06": 0.71, "DD-r²SCAN": 0.6, "HISS": 0.61, "r²SCAN": 0.44}, "emitted_light_eV": {"HSE06": 1.9, "DD-r²SCAN": 1.88, "HISS": 2.06, "r²SCAN": 1.4}, "its_width_at_0_K_eV": {"HSE06": 0.56, "DD-r²SCAN": 0.56, "HISS": 0.58, "r²SCAN": 0.53}, "absorbed_light_that_frees_the_carrier_eV": {"HSE06": 4.73, "DD-r²SCAN": 4.86, "HISS": 5.46, "r²SCAN": 3.94}, "no_cross_section": "The curves give none."}, "agreement_between_methods": {"the_level_lies": {"in the gap's upper half": "HSE06, DD-r²SCAN, HISS and r²SCAN"}, "the_electron's_capture_is": {"inverted": "HSE06, DD-r²SCAN, HISS and r²SCAN"}, "the_hole's_capture_is": {"inverted": "HSE06, DD-r²SCAN, HISS and r²SCAN"}, "range_of_λ_among_the_hybrids_as_percent_of_its_mean": 19}, "atoms_in_HSE06": {"orbital_that_takes_the_carrier": "By Löwdin's projections at x = 0.5 and one k-point, which can make like atoms differ, it has 45% on C1 (mostly p) and 24% on N1 (mostly p), and 5% on the half of the atoms that is furthest from the defect.", "bonds_and_near_distances_that_change_most_Å_from_+1_to_0": ["C1–N1 1.529 → 2.041", "C2–N1 1.529 → 1.435", "C3–N1 1.529 → 1.435", "Si1–N1 1.724 → 1.648", "C1–C7 1.555 → 1.483", "C1–C8 1.555 → 1.483"], "columns": "atom | place at x = 0, in Å from the defect's middle | move to x = 1, in Å | moments at x = 0 and 1, in μB", "nearest_atoms": ["Si1 | 0.50 -0.50 0.50 | -0.04 0.04 -0.04 | 0.00 0.02", "N1 | -0.50 0.50 -0.50 | 0.13 0.20 0.13 | 0.00 0.17", "C1 | -1.33 -0.48 -1.33 | -0.11 -0.19 -0.11 | 0.00 0.46", "C2 | -1.33 1.33 0.48 | 0.04 0.05 0.02 | 0.00 0.01", "C3 | 0.48 1.33 -1.33 | 0.02 0.05 0.04 | 0.00 0.01", "C4 | 1.48 -1.48 -0.52 | -0.02 0.01 0.00 | 0.00 0.00", "C5 | -0.52 -1.48 1.48 | 0.00 0.01 -0.02 | 0.00 0.00", "C6 | 1.48 0.52 1.48 | 0.01 -0.02 0.01 | 0.00 0.00", "C7 | -0.39 -1.38 -2.19 | -0.03 -0.04 -0.02 | 0.00 0.03", "C8 | -2.19 -1.38 -0.39 | -0.02 -0.04 -0.03 | 0.00 0.03"]}, "curves_in_HSE06": {"columns": "x | Q in u½Å | the cell's energy in eV above its own minimum, of N_C–Si_C(+1) | of N_C–Si_C(0). Brackets mark a point that the curve leaves out, as one charge's electrons are changing their state there or before it, and a dash one that wasn't obtained.", "points": ["-0.69 | -1.06 | 2.666 | (3.864)", "-0.55 | -0.84 | 1.454 | (2.722)", "-0.39 | -0.60 | 0.640 | (1.948)", "-0.25 | -0.39 | 0.237 | (1.569)", "0.00 | 0.00 | 0.000 | (1.308)", "0.25 | 0.39 | 0.150 | (1.062)", "0.50 | 0.77 | 0.503 | 0.522", "0.75 | 1.16 | 0.969 | 0.129", "1.00 | 1.54 | 1.515 | 0.000", "1.26 | 1.94 | 2.155 | 0.128", "1.56 | 2.41 | 3.027 | 0.581", "1.89 | 2.92 | 4.117 | 1.383", "2.25 | 3.46 | 5.512 | 2.586"]}, "host_crystal": {"primitive_cell_Å": ["0.0000 1.7799 -1.7799", "-1.7799 -1.7799 0.0000", "0.0000 1.7799 1.7799"], "supercell_matrix": [[-3, 0, 3], [-3, 0, -3], [-3, -6, -3]], "nearest_image_Å": 10.7, "means_over_directions_in_r²SCAN": {"optical_permittivity": 5.78, "static_permittivity": 5.78}, "masses_of_one_band_and_valley_in_HSE06": {"electron": {"density_of_states": 0.48, "harmonic_mean": 0.37}, "hole": {"density_of_states": 0.61, "harmonic_mean": 0.33}}}, "notes_on_the_results": {"notes_with_values_in_HSE06_unless_they_name_another_method": ["In HSE06, DD-r²SCAN and HISS the level stops moving along the line before it reaches the conduction band. An excited state, which an extended curve may follow, or other motions could still take it there, so this doesn't show that electrons are captured slowly.", "In HSE06, DD-r²SCAN, HISS and r²SCAN the level stops moving along the line before it reaches the valence band. An excited state, which an extended curve may follow, or other motions could still take it there, so this doesn't show that holes are captured slowly.", "In HSE06, DD-r²SCAN, HISS and r²SCAN the carrier changes its orbital on the defect between the minima. The curves keep to one orbital, so barriers beyond that change are less sure."]}, "run_times": ["HSE06 relaxation and search for lower electronic states in our DFT code, 3 runs (216 atoms): 28 to 30 s each on one H100.", "HSE06 in our DFT code: both charges' relaxations, the points of both curves, and the searches for lower electronic states (216 atoms): 248 s on one H100.", "HSE06 relaxation of the perfect supercell, and band edges in the primitive cell, in our DFT code (216 atoms): 11 s on one H200.", "HSE06 electron–phonon couplings with the band edges in our DFT code (216 atoms): 131 s on one H100.", "DD-r²SCAN in our DFT code: both charges' relaxations, the points of both curves, and the searches for lower electronic states (216 atoms): 293 s on one H100.", "DD-r²SCAN relaxation of the perfect supercell, and band edges in the primitive cell, in our DFT code (216 atoms): 16 s on one H200.", "HISS in our DFT code: both charges' relaxations, the points of both curves, and the searches for lower electronic states (216 atoms): 375 s on one H100.", "HISS relaxation of the perfect supercell, and band edges in the primitive cell, in our DFT code (216 atoms): 32 s on one H200.", "r²SCAN in our DFT code: both charges' relaxations, the points of both curves, and the searches for lower electronic states (216 atoms): 1,119 s on 32 vCPUs (Intel Xeon 6975P-C).", "r²SCAN relaxation of the perfect supercell, and band edges in the primitive cell, in our DFT code (216 atoms): 22 s on 32 vCPUs (AMD EPYC)."]}